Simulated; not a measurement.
{"formula": "NaCeTe2", "space_group": "R-3m", "property": "Bader charges", "method": {"name": "r²SCAN+rVV10, with Bader's analysis of the density", "program": "our DFT code", "known_error": "In our tests on over 100 crystals, our DFT code's and VASP's mean charges of an element differed by 0.01 e in the median, and by about 0.3 e at most, in perchlorates, where our DFT code's match a calculation with all the electrons."}, "notes": ["A Bader charge is not an oxidation state: in a salt it's usually smaller, and in an alloy it also counts how the atoms share the space.", "Our own script averages the atoms' charges, and gives any maximum of the density on a bond between two like atoms of a non-metal or metalloid to those atoms.", "The values leave out spin–orbit coupling.", "The remaining notes are on the crystal's structure and ground state.", "r²SCAN leaves the 4f electron of trivalent Ce at the Fermi level, which can make an insulator a metal. A partly filled 4f shell has several states in r²SCAN, and a calculation can end in one that is up to 0.1 eV per atom above the lowest.", "r²SCAN+rVV10 can choose the wrong magnetic order, or give one to a crystal that really has none."], "caution": "The crystal's structure or ground state is in some doubt; see the notes after the results.", "structure": {"cell": {"a": 4.578, "c": 22.165}, "sites": [["Na", "3a", 0, 0, 0], ["Ce", "3b", 0, 0, 0.5], ["Te", "6c", 0, 0, 0.2478]], "relaxed_in": "r²SCAN+rVV10", "starting_structure": "a calculated one from the Open Quantum Materials Database"}, "values": {"mean_charges_e": {"Na": 0.86, "Ce": 1.71, "Te": -1.28}, "mean_basin_volumes_Å3": {"Na": 10.3, "Ce": 22.8, "Te": 50.5}}, "ground_state": {"method": "r²SCAN+rVV10", "program": "our DFT code", "energy_above_hull_meV_per_atom": 0, "magnetic_order": "antiferromagnetic", "kind_of_order_is_decided_in_this_method": false}, "notes_on_the_results": {"notes": ["The remaining notes are on the crystal's structure and ground state.", "The magnetic order is undecided, since the states that were compared may fill their orbitals differently.", "Beside the open 4f shell of trivalent Ce, the gap in r²SCAN+rVV10 usually opens at the 4f levels, and one of this size was typically a third of HSE06's in our tests."]}, "run_times": {"this_property": ["Our DFT code, r²SCAN+rVV10 single point with Bader charges (8 atoms, 128 k-points, spin-polarised): 31 s on 16 vCPUs (Intel Xeon)."]}}